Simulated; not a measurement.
{"material": "amorphous SiO₂/largely crystalline HfO₂ with an oxide layer of Te, at 10.9×10¹⁴ cations/cm²", "family": "thinner and thicker dipole layers between amorphous silica and largely crystalline hafnia", "design": {"dopant": "Te", "codopant": null, "share": 50, "cations": 12}, "added_cations_1e14_per_cm2": {"Te": 10.88}, "method": "Learned potentials made this structure. NEP89 quenched the two films, and PET-MAD relaxed them, and then, with every mass set to 25 u, melted the middle of the stack at 5000 K, held it at 3200 K for 4.5 ps, cooled it to 1400 K in 9 ps and then to 100 K, and relaxed it. r²SCAN at 500 eV (PAW, Γ point, dipole correction) then relaxed it for up to 12 steps, towards 0.12 eV/Å. Atoms tagged 0 stayed where the potentials put them, and those tagged 2 moved as one body. The undoped stacks' and crystalline oxides' values were calculated beforehand in the DFT code, with the same PAW files. A threshold shift is the vacuum step of a blank, which is the same stack with a layer of HfO₂, less this stack's. The blank's layer has as many cations as this one. What HSE06 adds to the blank is taken from a blank with eight. No cell was tested for whether bonds still join the silica to the hafnia.", "check_against_measurements": "At this dose the method failed its check. With La, Al and Y, mean shifts from the blank were 0.37 V off, where predicting no shift gives 0.29, though the three came out in the measured order. From the stack with no layer, which wasn't the check's zero, they were 0.20 V off. The measured values were interpolated or scaled from other doses, and the other elements and quantities are unchecked at this one. No measured shift was compared for Te.", "limits": "There is no silicon channel, gate metal or fixed charge, and the layer was put at the interface by hand. The potentials have no explicit long-range electrostatics. PET-MAD's energies favour large dipoles more than r²SCAN's do, so it probably exaggerates differences between layers. The slab's free faces can set its gap. The melt's height is fixed by an assumed volume for each oxide, which the added thickness mostly repeats.", "note": "This is one small glass. Its step scatters from glass to glass by 0.6 to 1.2 V, depending on the layer, so only the mean of many is a prediction. A state's shares are as the DFT code divides it among the atoms, and another division would give other shares.", "zero_of_the_shifts": "The blank only adds HfO₂ to HfO₂, which should shift nothing, yet its vacuum step lies 0.41 ± 0.05 V from that of the stack with no layer, for an unknown cause. So the zero of these shifts is unsure by about that much, and those from the blank were mostly more negative than the measured ones.", "threshold_shift_of_all_cells_V": {"mean": -0.941, "standard_error": 0.08, "cells": 128, "mean_from_the_stack_with_no_layer": -0.531}, "r2SCAN": {"vacuum_step_hafnia_less_silica_eV": -1.214, "slab_gap_eV": 3.452, "highest_filled_state_shares": {"Si": 0.0, "O": 0.75, "Hf": 0.04, "Te": 0.21}, "lowest_empty_state_shares": {"Si": 0.01, "O": 0.46, "Hf": 0.03, "Te": 0.5}, "threshold_shift_V": -0.539, "largest_force_left_eV_per_angstrom": 0.086, "dopants": {"Te": {"effective_coordination_number": 3.51, "oxygen_bond_angstrom": 1.944, "share_of_its_oxygens_on_Si": 0.36, "share_of_its_oxygens_on_Hf": 0.36}}, "Si_O_Si_bridges": 41, "oxygens_on_one_Si": 14, "O_O_bonds": 0}, "structure_from_the_learned_potentials": {"cell_angstrom": [10.5, 10.5, 32.0], "elements": "Si O O O O O O O O O Si O Si O O Si Si Si O O O O Si O O O O O Si O O Si O O O Si Si O O O O O O O O Si O Si O O Si Si Si O Si Si Si Si O O Si O O Si O O O Si O O Si O O O Hf Hf Hf O O Hf Hf O O O O Hf O O O Hf O O Hf O O O Hf O O Hf Hf Hf O Hf O O O O Hf O Hf O O O Hf Hf O O O O Hf O Hf O Hf O O O O Hf O O O O O O O Hf O O O O Hf Hf O O O O Te Te Te Te Te Te O O O O O O Te Te O O O O Te O O Te O O O Te O O O O Te O", "tags": "101111111000101100001001001001001111110001001000101111111000110011000111211211111111222211121212121221211221222221112122212122121222112111211222111111111111111111111111111111111111", "positions_angstrom": [[6.669, 4.292, 11.623], [1.604, 3.578, 8.731], [8.998, 1.517, 9.893], [1.138, 2.416, 10.94], [7.011, 5.588, 12.519], [7.937, 9.659, 9.938], [7.171, 0.841, 11.746], [6.066, 4.651, 10.171], [5.306, 9.701, 10.719], [5.848, 6.997, 9.093], [1.526, 3.075, 7.198], [8.261, 9.441, 5.466], [8.459, 1.812, 11.404], [1.726, 1.472, 7.132], [10.196, 6.862, 11.617], [10.042, 6.331, 10.094], [8.939, 3.014, 6.113], [4.393, 4.19, 7.14], [9.164, 0.213, 7.59], [5.529, 4.785, 6.081], [3.087, 0.587, 10.551], [5.599, 0.946, 6.295], [9.341, 0.075, 5.972], [9.436, 9.587, 17.082], [7.541, 5.536, 7.651], [2.897, 3.779, 6.534], [3.786, 7.707, 20.888], [0.413, 10.182, 5.71], [8.28, 0.438, 8.91], [2.133, 7.303, 12.269], [4.138, 5.215, 8.372], [7.196, 8.347, 6.099], [10.212, 4.712, 10.051], [7.045, 8.796, 12.388], [0.772, 9.088, 10.708], [0.706, 8.073, 12.017], [1.471, 8.539, 9.325], [7.802, 0.537, 18.729], [1.435, 9.415, 7.95], [3.192, 10.084, 6.062], [8.231, 4.339, 5.409], [9.56, 1.541, 12.536], [5.116, 2.912, 7.835], [6.744, 0.899, 8.625], [8.529, 6.716, 9.703], [7.1, 5.345, 6.091], [7.702, 2.66, 7.136], [7.386, 6.855, 8.595], [3.055, 8.549, 9.718], [7.171, 6.848, 5.411], [1.103, 3.872, 10.218], [4.987, 5.752, 9.641], [2.258, 1.478, 11.662], [7.973, 3.348, 11.492], [3.982, 9.891, 9.824], [6.559, 8.543, 13.921], [6.848, 9.836, 11.156], [1.708, 10.411, 6.694], [7.702, 8.119, 7.628], [9.097, 1.572, 5.321], [7.002, 1.852, 18.165], [5.558, 3.37, 12.376], [4.488, 10.1, 8.291], [6.295, 1.896, 7.433], [0.7, 7.087, 9.152], [1.566, 0.5, 12.797], [5.653, 8.899, 6.116], [4.717, 10.113, 6.682], [10.487, 3.394, 6.623], [2.028, 4.873, 11.077], [2.925, 5.946, 11.877], [4.143, 6.286, 10.885], [4.77, 5.906, 26.679], [1.28, 5.87, 23.023], [5.182, 5.92, 21.296], [6.209, 9.409, 25.152], [10.426, 2.371, 21.533], [0.462, 2.144, 14.876], [8.969, 6.033, 22.091], [7.791, 0.714, 22.572], [2.399, 7.595, 22.499], [6.489, 2.479, 22.903], [5.159, 1.428, 14.272], [6.522, 5.828, 23.049], [2.328, 5.908, 26.628], [0.958, 2.408, 25.147], [10.02, 9.408, 26.679], [5.094, 0.659, 24.861], [3.761, 5.981, 22.755], [2.488, 0.663, 19.03], [7.405, 7.308, 14.585], [10.343, 7.658, 24.864], [5.213, 9.439, 21.407], [5.095, 7.657, 24.866], [3.717, 9.415, 22.791], [10.344, 4.159, 24.863], [10.471, 5.553, 20.619], [2.328, 2.408, 26.62], [1.345, 9.396, 18.555], [8.874, 4.156, 26.256], [6.211, 2.408, 25.157], [7.881, 4.162, 22.493], [10.02, 5.907, 26.679], [7.772, 7.554, 22.626], [6.34, 0.672, 21.201], [5.094, 4.156, 24.865], [2.37, 0.655, 24.665], [1.038, 1.474, 17.724], [0.959, 5.908, 25.153], [2.328, 9.411, 26.626], [3.622, 4.155, 26.253], [7.579, 2.41, 26.635], [7.622, 4.153, 24.672], [5.52, 9.154, 19.365], [5.255, 2.516, 21.09], [2.638, 4.203, 22.546], [7.622, 0.663, 24.672], [3.829, 0.474, 20.691], [7.621, 7.657, 24.671], [4.769, 9.407, 26.676], [3.622, 0.656, 26.251], [1.257, 2.332, 23.072], [6.208, 5.906, 25.155], [0.762, 7.457, 21.071], [3.623, 7.656, 26.254], [7.579, 9.411, 26.626], [9.051, 9.133, 22.436], [2.372, 4.159, 24.666], [1.19, 9.454, 22.84], [8.873, 7.657, 26.255], [10.022, 2.406, 26.676], [10.343, 0.657, 24.861], [9.247, 5.719, 18.981], [3.962, 4.274, 20.891], [4.769, 2.405, 26.679], [6.475, 4.247, 21.03], [1.195, 4.012, 21.15], [2.628, 0.656, 22.484], [7.579, 5.909, 26.628], [8.821, 8.631, 19.784], [8.997, 2.429, 22.976], [2.371, 7.657, 24.67], [0.959, 9.408, 25.151], [8.874, 0.657, 26.255], [6.435, 1.371, 16.677], [2.703, 8.095, 16.203], [4.994, 8.388, 14.193], [8.125, 5.599, 16.525], [4.302, 7.868, 18.716], [7.683, 5.416, 14.418], [2.882, 4.384, 18.329], [7.96, 9.212, 18.209], [6.896, 1.299, 14.821], [0.836, 8.722, 16.854], [1.214, 10.187, 15.642], [3.762, 2.368, 22.56], [1.349, 0.952, 20.831], [9.206, 3.846, 20.885], [3.528, 5.236, 13.208], [3.186, 2.486, 12.518], [10.463, 0.324, 13.842], [4.112, 9.348, 15.864], [5.826, 2.357, 19.101], [5.26, 8.222, 16.922], [2.033, 3.829, 16.64], [6.568, 9.453, 23.062], [1.869, 1.9, 16.113], [1.453, 5.38, 18.999], [6.37, 7.655, 21.274], [10.365, 9.402, 21.048], [3.642, 10.4, 17.601], [9.259, 0.725, 21.121], [0.143, 8.85, 13.297], [7.707, 4.956, 18.226], [5.273, 6.303, 19.16], [7.094, 9.886, 14.811], [8.122, 3.054, 17.916], [2.981, 2.638, 19.032], [4.272, 3.514, 13.744], [6.146, 4.445, 14.898]]}, "structure_after_r2SCAN": {"cell_angstrom": [10.5, 10.5, 32.0], "elements": "Si O O O O O O O O O Si O Si O O Si Si Si O O O O Si O O O O O Si O O Si O O O Si Si O O O O O O O O Si O Si O O Si Si Si O Si Si Si Si O O Si O O Si O O O Si O O Si O O O Hf Hf Hf O O Hf Hf O O O O Hf O O O Hf O O Hf O O O Hf O O Hf Hf Hf O Hf O O O O Hf O Hf O O O Hf Hf O O O O Hf O Hf O Hf O O O O Hf O O O O O O O Hf O O O O Hf Hf O O O O Te Te Te Te Te Te O O O O O O Te Te O O O O Te O O Te O O O Te O O O O Te O", "tags": "101111111000101100001001001001001111110001001000101111111000110011000111211211111111222211121212121221211221222221112122212122121222112111211222111111111111111111111111111111111111", "positions_angstrom": [[6.711, 4.249, 11.538], [1.604, 3.578, 8.731], [9.022, 1.489, 9.89], [1.177, 2.388, 10.931], [7.122, 5.526, 12.424], [7.967, 9.617, 9.856], [7.247, 0.703, 11.752], [6.182, 4.648, 10.063], [5.34, 9.645, 10.701], [5.848, 6.997, 9.093], [1.526, 3.075, 7.198], [8.261, 9.441, 5.466], [8.522, 1.72, 11.422], [1.726, 1.472, 7.132], [10.233, 6.809, 11.593], [10.057, 6.299, 10.071], [8.939, 3.014, 6.113], [4.393, 4.19, 7.14], [9.164, 0.213, 7.59], [5.529, 4.785, 6.081], [3.133, 0.562, 10.547], [5.599, 0.946, 6.295], [9.341, 0.075, 5.972], [9.655, 9.335, 16.624], [7.541, 5.536, 7.651], [2.897, 3.779, 6.534], [4.059, 7.306, 20.551], [0.413, 10.182, 5.71], [8.28, 0.438, 8.91], [2.173, 7.262, 12.257], [4.138, 5.215, 8.372], [7.196, 8.347, 6.099], [10.216, 4.675, 10.058], [7.189, 8.591, 12.189], [0.797, 9.042, 10.691], [0.74, 8.021, 11.994], [1.488, 8.506, 9.304], [8.129, 0.32, 18.258], [1.435, 9.415, 7.95], [3.192, 10.084, 6.062], [8.231, 4.339, 5.409], [9.635, 1.452, 12.52], [5.116, 2.912, 7.835], [6.744, 0.899, 8.625], [8.548, 6.704, 9.682], [7.1, 5.345, 6.091], [7.702, 2.66, 7.136], [7.386, 6.855, 8.595], [3.075, 8.513, 9.698], [7.171, 6.848, 5.411], [1.118, 3.851, 10.226], [5.026, 5.721, 9.631], [2.27, 1.423, 11.658], [7.958, 3.225, 11.536], [4.004, 9.855, 9.823], [6.686, 8.332, 13.708], [6.9, 9.731, 11.084], [1.708, 10.411, 6.694], [7.702, 8.119, 7.628], [9.097, 1.572, 5.321], [7.297, 1.64, 17.756], [5.439, 3.431, 12.146], [4.488, 10.1, 8.291], [6.295, 1.896, 7.433], [0.715, 7.053, 9.125], [1.593, 0.391, 12.735], [5.653, 8.899, 6.116], [4.717, 10.113, 6.682], [10.487, 3.394, 6.623], [2.048, 4.854, 11.063], [2.962, 5.89, 11.897], [4.208, 6.187, 10.917], [5.075, 5.467, 26.291], [1.538, 5.414, 22.553], [5.452, 5.544, 20.9], [6.514, 8.97, 24.765], [10.676, 1.921, 21.168], [0.597, 2.032, 14.842], [9.249, 5.61, 21.744], [8.057, 0.286, 22.178], [2.686, 7.208, 22.108], [6.775, 2.029, 22.52], [5.249, 1.361, 13.99], [6.798, 5.425, 22.67], [2.633, 5.469, 26.24], [1.264, 1.969, 24.76], [10.326, 8.968, 26.291], [5.399, 0.22, 24.474], [4.043, 5.513, 22.357], [2.717, 0.252, 18.696], [7.545, 7.169, 14.46], [10.648, 7.219, 24.477], [5.467, 8.998, 21.028], [5.4, 7.218, 24.478], [4.015, 8.976, 22.461], [10.649, 3.72, 24.475], [10.863, 5.13, 20.367], [2.633, 1.969, 26.233], [1.546, 9.011, 18.134], [9.18, 3.717, 25.868], [6.517, 1.968, 24.77], [8.16, 3.743, 22.12], [10.326, 5.468, 26.291], [8.044, 7.121, 22.244], [6.6, 0.248, 20.799], [5.399, 3.717, 24.477], [2.675, 0.216, 24.278], [1.222, 1.161, 17.543], [1.265, 5.47, 24.765], [2.634, 8.972, 26.238], [3.927, 3.716, 25.866], [7.884, 1.971, 26.247], [7.927, 3.714, 24.284], [5.748, 8.753, 18.984], [5.553, 2.066, 20.701], [2.912, 3.756, 22.154], [7.927, 0.224, 24.284], [4.066, -0.02, 20.346], [7.926, 7.218, 24.283], [5.074, 8.968, 26.289], [3.927, 0.217, 25.863], [1.539, 1.891, 22.702], [6.514, 5.467, 24.767], [0.99, 7.114, 20.724], [3.928, 7.217, 25.867], [7.884, 8.972, 26.238], [9.328, 8.677, 21.98], [2.677, 3.72, 24.279], [1.485, 9.035, 22.47], [9.179, 7.218, 25.867], [10.328, 1.967, 26.288], [10.648, 0.218, 24.473], [9.816, 5.281, 18.616], [4.187, 3.916, 20.359], [5.075, 1.966, 26.292], [6.695, 3.833, 20.719], [1.49, 3.49, 20.759], [2.887, 0.21, 22.114], [7.884, 5.47, 26.24], [9.083, 8.32, 19.28], [9.269, 1.996, 22.619], [2.677, 7.218, 24.283], [1.264, 8.969, 24.763], [9.18, 0.218, 25.868], [6.604, 1.212, 16.331], [2.883, 7.829, 15.779], [5.11, 8.109, 13.869], [8.359, 5.526, 16.365], [4.546, 7.512, 18.27], [7.94, 5.302, 14.247], [3.347, 4.032, 18.311], [8.2, 8.99, 17.741], [6.995, 1.156, 14.476], [1.035, 8.416, 16.419], [1.43, 9.96, 15.343], [4.036, 1.976, 22.111], [1.614, 0.532, 20.496], [9.486, 3.444, 20.536], [3.504, 5.147, 13.236], [3.149, 2.42, 12.584], [10.562, 0.224, 13.874], [4.273, 9.091, 15.492], [6.15, 2.076, 18.756], [5.422, 7.907, 16.515], [2.095, 3.659, 16.722], [6.856, 9.015, 22.664], [2.043, 1.872, 16.033], [2.058, 5.19, 19.012], [6.669, 7.225, 20.857], [10.599, 8.961, 20.575], [3.884, 10.023, 17.281], [9.491, 0.309, 20.726], [0.137, 8.779, 13.264], [8.139, 4.72, 18.018], [5.507, 5.949, 18.749], [7.076, 9.733, 14.568], [8.388, 2.855, 17.483], [3.326, 2.174, 18.729], [4.349, 3.432, 13.66], [6.517, 4.19, 14.707]]}, "run_times": ["melt and quench of 2 cells with the learned potential PET-MAD, 64 runs (180 atoms): 2,871 to 10,060 s each on 4 vCPUs (AMD EPYC, Intel Xeon).", "r²SCAN relaxation, 128 runs (180 atoms): 181 to 1,734 s each on 16 vCPUs (AMD EPYC, Intel Xeon).", "HSE06 single point, 4 runs (180 atoms): 1,315 to 2,470 s each on 16 vCPUs (Intel Xeon)."]}